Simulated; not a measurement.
{"formula": "Na2LiNpS4", "space_group": "P2/m", "property": "refractive index and optical absorption", "method": {"name": "r²SCAN by independent particles, moved to HSE06's gap, without excitons, local fields, phonons or spin–orbit coupling", "program": "dft", "known_error": "We have no test on magnets, and in our tests on 54 other crystals with direct gaps over 1.2 eV, it missed the refractive index measured below the gap by 3% on average."}, "notes": ["In a magnet one shift for all transitions is crude, and those within an ion's own shell, which colour many such crystals, are missing. With Np, spin–orbit coupling could lower the edge by anything from almost nothing to about 1.2 eV, and no value from this spectrum is corrected for that. If p, d or f levels of Np form a band edge, spin–orbit coupling mixes them, which can brighten a weak or forbidden transition, though not one that parity forbids, and can shrink the spread between polarisations. r²SCAN misplaces the f levels of Np, so the transitions from or to them are unreliable.", "Spin–orbit coupling, which is left out, splits a partly filled f shell, and may change the gap and this spectrum markedly.", "The onsets share the error of HSE06's gap. We have no test on such magnets, and in our tests on four magnetic dioxides of actinides HSE06 missed the measured gap by 0.3 eV on average.", "The remaining notes are on the crystal's structure and ground state.", "A partly filled 5f shell has several states in r²SCAN, and a calculation can end in one that is up to 0.1 eV per atom above the lowest, with another gap and another ranking of the magnetic orders.", "The ground state's moments on neptunium are the spins alone, without the orbital moments that spin–orbit coupling brings. The real moments on neptunium, and their order, may be quite different, or they may vanish.", "r²SCAN puts the filled 5f levels of neptunium too high and the empty ones too low, so the real gap may be much wider than r²SCAN's.", "r²SCAN can choose the wrong magnetic order, or give one to a crystal that really has none."], "structure": {"cell": {"a": 6.562, "b": 3.98, "c": 6.846, "beta": 107.88}, "sites": [["Na", "1a", 0, 0, 0], ["Na", "1e", 0.5, 0.5, 0], ["Li", "1f", 0, 0.5, 0.5], ["Np", "1g", 0.5, 0, 0.5], ["S", "2m", 0.2588, 0, 0.7202], ["S", "2n", 0.2599, 0.5, 0.2771]], "relaxed_in": "r²SCAN", "starting_structure": "a calculated one from the Alexandria database"}, "values": {"refractive_index_at_long_wavelengths": 2.44, "electronic_permittivity": 5.99, "refractive_index_at_589_nm": 3.51, "refractive_index_at_589_nm_by_polarisation": {"at 46° from c": 2.42, "at 28° from a": 3.17, "along b": 4.93}, "birefringence_at_long_wavelengths": 0.424, "birefringence_at_589_nm": 2.506, "abbe_number": null, "onset_of_direct_absorption_at_1_per_μm_eV": 1.98, "onset_above_band_gap_eV": 0.23, "onset_of_direct_absorption_at_10_per_μm_eV": 2.1, "direct_absorption_at_589_nm_per_μm": 11, "efficiency_of_an_ideal_solar_cell_0.5_μm_thick_by_direct_absorption_percent": 21.5}, "ground_state": {"method": "r²SCAN", "program": "dft", "energy_above_hull_meV_per_atom": 71, "magnetic_order": "antiferromagnetic"}, "notes_on_the_results": {"notes": ["Every transition is moved up by 0.86 eV, which makes the least direct gap 1.79 eV, as in HSE06. The band gap in HSE06 is 1.76 eV, and without phonons nothing is absorbed between the two.", "The transition across r²SCAN's least direct gap is forbidden or nearly so: its Kane energy 2|p|²/m is under 0.01 eV. The first transition at that point whose mean Kane energy is 1 eV or more lies 1.98 eV higher.", "Some polarisation reaches 1 per μm at 1.89 eV, and at 2.25 eV all of them do, a spread of 0.36 eV. The first polarisation lies at 22° from a and the last at 40° from c, 90° apart.", "Up to 9 eV, the mean ε₂, smoothed by 0.1 eV, has peaks of 4.1 at 2.2 eV, 5.8 at 4.2 eV, 4.0 at 5.3 eV and 4.1 at 6.6 eV.", "Light of 589 nm lies above the direct gap, so the index there is the real part of a complex one, which we haven't tested and which can change fast with the wavelength. The mean index doesn't rise from 656 nm to 486, where it is 2.87 and 2.43, so it has no Abbe number.", "The mean indices, the absorption, its onsets and the efficiency are from n and k averaged over the three principal polarisations, whose permittivities are the eigenvalues of the complex tensor. The electronic permittivity is the mean of those eigenvalues in the static limit, and so needn't be the mean index squared. At 589 nm the three polarisations have indices of 2.42, 3.17 and 4.93, and coefficients 4πk/λ of 0.19, 1.3 and 31 per μm. The onsets that are given for single polarisations are for linear ones, which needn't be these. Where the polarisations differ much, a real film or powder can be far from their mean, depending on its grains' size and orientation.", "Sunlight (AM1.5G) offers 20.8 mA/cm² above the band gap of 1.76 eV, of which a film 500 nm thick on a mirror, with no reflection at its front, absorbs 16.1. With only the radiative loss of a perfect absorber with that gap, a film's efficiency would be 21.5%."]}, "run_times": {"this_property": ["HSE06 single point with band energies, 2 runs (16 atoms, 30 k-points, bands at 7 k-points, spin-polarised): 12 to 23 min each on 16 vCPUs (Intel Xeon).", "PBEsol+U single point, 3 runs (16 atoms, 8 k-points, spin-polarised): 19 to 69 s each on 4 vCPUs (Intel Xeon), summing to 1.9 min.", "PBEsol+U search for the lowest filling of the orbitals (16 atoms, 8 k-points, spin-polarised, light settings): 5.7 min on 4 vCPUs (Intel Xeon).", "r²SCAN single point with independent-particle optics, 2 runs (16 atoms, 120 k-points, spin-polarised): 52 s (1 k-point for the optics, 47 empty bands) and 11 min (89 empty bands, k·p interpolation between the k-points) on 16 vCPUs (Intel Xeon).", "Together these used 13 vCPU-hours."]}}